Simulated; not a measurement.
{"formula": "NbO2", "space_group": "P2_1/c", "property": "elastic stiffness", "method": {"name": "r²SCAN, from the stresses under strains of about 1% with the atoms relaxed, at 0 K", "program": "dft", "known_error": "In our tests of r²SCAN on semiconductors and insulators without moments, the bulk modulus was typically 6% from the measured one (167 crystals), and the shear modulus 4%, mostly too high (57)."}, "notes": ["The constants are the independent ones, in Voigt's notation, with x along a and y in the plane of a and b.", "The first three moduli are a polycrystal's, as Hill's means of Reuss's and Voigt's bounds, and they give the sound speeds and the Debye temperature. The hydrostatic bulk modulus is a single crystal's, in the limit of zero pressure. The minimum conductivity is Cahill's estimate of what vibrations alone would carry in the same solid fully disordered, at high temperature, and isn't the crystal's.", "An elastically stable crystal can still have unstable vibrations."], "caution": "The crystal's structure or ground state is in some doubt; see the notes after the results.", "structure": {"cell": {"a": 5.692, "b": 4.845, "c": 5.7, "beta": 116.53}, "sites": [["Nb", "4e", 0.2309, 0.0227, 0.2156], ["O", "4e", 0.1242, 0.7281, 0.404], ["O", "4e", 0.4045, 0.1997, 0.6083]], "relaxed_in": "r²SCAN", "starting_structure": "a calculated one from the Open Quantum Materials Database"}, "values": {"bulk_modulus_GPa": 229, "shear_modulus_GPa": 87.2, "young_modulus_GPa": 232, "poisson_ratio": 0.33, "elastically_stable": true, "elastic_constants_GPa": {"C11": 355, "C12": 195, "C13": 170, "C22": 308, "C23": 166, "C33": 351, "C44": 105, "C55": 93.0, "C66": 88.3, "C15": 30.8, "C25": -5.7, "C35": 23.2, "C46": -6.8}, "density_g_per_cm3": 5.9, "hydrostatic_bulk_modulus_GPa": 227, "bulk_modulus_bounds_GPa": [227, 231], "shear_modulus_bounds_GPa": [84.8, 89.6], "universal_anisotropy_index": 0.3, "bulk_over_shear_modulus": 2.63, "young_moduli_along_x_y_z_GPa": [207, 175, 241], "linear_compressibilities_along_x_y_z_per_TPa": [1.26, 1.62, 1.52], "longitudinal_sound_speed_km_per_s": 7.65, "transverse_sound_speed_km_per_s": 3.85, "mean_sound_speed_km_per_s": 4.31, "debye_temperature_K": 565, "minimum_lattice_thermal_conductivity_W_per_m_K": 1.7}, "measured": ["Measured on NbO2 (low-temperature phase (distorted rutile), I41/a): Debye temperature 596 K (from elastic constants).", "Measured on NbO2 (I41/a): Debye temperature 591 K (single crystal, 295 K, from elastic constants, ultrasonic pulse transit times).", "Measured on NbO2 (tetragonal, I41/a): Poisson's ratio 0.319 (296 K, Hill average from single-crystal constants, ultrasonic pulse).", "Measured on NbO2 (tetragonal, I41/a): Poisson's ratio 0.318 (298 K, Hill average from single-crystal constants, ultrasonic pulse).", "Measured on NbO2 (tetragonal, I41/a): bulk modulus 235.42 GPa (296 K, adiabatic, Hill average from single-crystal constants, ultrasonic pulse).", "Measured on NbO2 (tetragonal, I41/a): bulk modulus 235.8 GPa (298 K, adiabatic, Hill average from single-crystal constants, ultrasonic pulse).", "Measured on NbO2 (tetragonal, I41/a): bulk modulus 234.55 GPa (298 K, isothermal, Hill average from single-crystal constants, ultrasonic pulse).", "Measured on NbO2 (I41/a): density 5.9 g/cm³ (single crystal, 293 K).", "Measured on NbO2 (tetragonal, I41/a): longitudinal speed of sound 7.832 km/s (296 K, Hill average from single-crystal constants, ultrasonic pulse).", "Measured on NbO2 (tetragonal, I41/a): shear modulus 97.19 GPa (296 K, Hill average from single-crystal constants, ultrasonic pulse).", "Measured on NbO2 (tetragonal, I41/a): transverse speed of sound 4.041 km/s (296 K, Hill average from single-crystal constants, ultrasonic pulse).", "Measured on NbO2 (tetragonal, I41/a): transverse speed of sound 4.069 km/s (298 K, Hill average from single-crystal constants, ultrasonic pulse)."], "ground_state": {"method": "r²SCAN", "program": "dft", "energy_above_hull_meV_per_atom": 0, "magnetic_order": "none"}, "notes_on_the_results": {"notes": ["The remaining notes are on the crystal's structure and ground state.", "In r²SCAN, a gap as narrow as this crystal's is often half the real one, or less."]}, "run_times": {"this_property": ["r²SCAN relaxation in a fixed cell for the elastic constants, 8 runs (12 atoms, 2,016 k-points): from 1.8 min (5 steps) to 5.4 min (9 steps) on 16 vCPUs (AMD EPYC), summing to 26 min."]}}